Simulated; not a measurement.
{"formula": "Ca2V2O7(O2)", "space_group": "C2/c", "property": "magnetic ordering temperature, exchange couplings and magnons", "method": {"name": "r²SCAN linear response, with a classical Monte Carlo", "program": "The DFT code and UppASD 6.0.2", "known_error": "Our tests had too few crystals with such spins to give its error."}, "notes": ["These values belong to the calculated collinear order, which may well not be the real one, and another order would have others.", "The spins are turned slightly, with all the electrons free to relax, and the energy is mapped on E = −Σ J e·e over pairs of unit vectors, so a positive J favours parallel spins.", "The response is on a k-mesh of 48 points, with 272 empty bands and a smearing of 0.05 eV.", "The Curie–Weiss temperature is much rougher than an ordering temperature, and can have the wrong sign where couplings compete.", "With the same couplings, quantum spins S would have mean-field and Curie–Weiss temperatures (S + 1)/S times as large as these classical ones.", "An element's sites are numbered as they come in the structure.", "The remaining notes are on the crystal's structure and ground state.", "Where the moments lie on non-metals, the gap in r²SCAN can be far narrower than a hybrid functional's.", "r²SCAN can choose the wrong magnetic order, or give one to a crystal that really has none."], "caution": "Some of these results are doubtful; see the notes after them.", "values": {"neel_temperature_K": null}, "structure": {"cell": {"a": 15.507, "b": 6.539, "c": 8.465, "beta": 114.43}, "sites": [["Ca", "8f", 0.2262, 0.0899, 0.298], ["V", "8f", 0.1206, 0.3845, 0.8524], ["O", "4e", 0, 0.5373, 0.25], ["O", "8f", 0.0368, 0.0988, 0.314], ["O", "8f", 0.1459, 0.2813, 0.0459], ["O", "8f", 0.1484, 0.2214, 0.7256], ["O", "8f", 0.2002, 0.4194, 0.3922]], "relaxed_in": "r²SCAN", "starting_structure": "a calculated one from the Alexandria database"}, "ground_state": {"method": "r²SCAN", "program": "dft", "energy_above_hull_meV_per_atom": 33, "magnetic_order": "antiferromagnetic", "kind_of_order_is_decided_in_this_method": false}, "notes_on_the_results": {"notes": ["None of the figures below is given as a value, since its spins lie on molecules or small clusters, whose atoms turn together, and the model takes each atom for a spin of its own.", "In this calculation it is an insulator. Its spins are O2 1.00 μB, with what they induce around them.", "The chief couplings in meV, each with the first atom's number of such neighbours and how their spins lie: O2–O2 +989.4 (1 at 1.21 Å, parallel), +0.02 (1 at 3.98 Å, opposed), −0.02 (2 at 4.43 Å, opposed), −0.06 (1 at 5.12 Å, opposed).", "All of one atom's couplings add up to: O2 +989 meV. In such a sum each counts as positive where it favours this order. The model fades them out between 7 and 14 Å, and each sum is of the faded ones, though the chief couplings are given whole. In the model, parallel spins lie 0.06 meV per spin above this order, with the structure held.", "This order isn't quite stable in the model, but cooling it in UppASD finds nothing that is lower by a thousandth of its energy.", "In a classical Monte Carlo (UppASD) it is disordered even at a twenty-fifth of the 3830 K of mean field, so no ordering temperature or magnons are given. Its couplings of over a twentieth of the strongest join the spins only into small groups. The Curie–Weiss temperature is +3830 K.", "The remaining notes are on the crystal's structure and ground state.", "The magnetic order is undecided, since the lowest states are too close to rank with confidence.", "The gap depends on the order: in r²SCAN and on the same k-points, another state, with a net moment of 2.0 μB per formula unit, has a gap that is 0.05 eV narrower."]}, "run_times": {"this_property": ["r²SCAN single point (26 atoms, 48 k-points, spin-polarised, light settings): 14 s on 16 vCPUs (AMD EPYC).", "r²SCAN single point with exchange couplings (26 atoms, 48 k-points, spin-polarised): 3.8 min on 16 vCPUs (AMD EPYC).", "UppASD, classical Heisenberg Monte Carlo temperature scan with the model's ground state and spin waves (4 spins and 226 couplings per cell, supercells of some thousands of spins): 8 s on 16 vCPUs (AMD EPYC).", "Together these used 67 vCPU-minutes."]}}